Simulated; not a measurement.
{"material": "amorphous SiO₂/largely crystalline HfO₂ with an oxide layer of 75% Gd and 25% Mg", "family": "dipole layers between amorphous silica and largely crystalline hafnia", "design": {"dopant": "Gd", "codopant": "Mg", "share": 25}, "added_cations_1e14_per_cm2": {"Gd": 5.44, "Mg": 1.81}, "method": "Learned potentials made this structure. NEP89 quenched the two films, and PET-MAD relaxed them, and then, with every mass set to 25 u, melted the middle of the stack at 5000 K, held it at 3200 K for 4.5 ps, cooled it to 1400 K in 9 ps and then to 100 K, and relaxed it. r²SCAN in VASP at 420 eV (PAW, Γ point, dipole correction) then relaxed it for up to 12 steps, towards 0.12 eV/Å. Atoms tagged 0 stayed where the potentials put them, and those tagged 2 moved as one body. A threshold shift is the vacuum step of a blank, which is the same stack with a layer of HfO₂, less this stack's. The learned potential is poor for open 4f shells, so it melted Y in place of Gd, and only the DFT relaxation tells the two apart. There Gd is trivalent, with its 4f electrons held in the core, so their levels are left out of the gap. Our DFT code has no PAW file of Eu, Gd or Yb with 4f in the core, so VASP calculated these cells. The undoped ones are our DFT code's.", "check_against_measurements": "This method missed its check: for six elements, differences between mean shifts were 0.32 V off, where 0.25 was allowed and predicting no change gives 0.44. That supports a large change's direction, and not its size. The other quantities are unchecked. Measured with Gd alone, in other stacks: about −0.35 V from a cap of unknown dose, though +0.11 V without the gate's silicon overlayer (Caraveo-Frescas et al., Applied Physics Letters, 2012).", "limits": "There is no silicon channel, gate metal or fixed charge, and the layer was put at the interface by hand. The potentials have no explicit long-range electrostatics. PET-MAD's energies favour large dipoles more than r²SCAN's do, so it probably exaggerates differences between layers. The slab's free faces can set its gap. The melt's height is fixed by an assumed volume for each oxide, which the added thickness mostly repeats.", "note": "This is one small glass. Its step scatters from glass to glass by 0.6 to 1.2 V, depending on the layer, so only the mean of many is a prediction. A state's shares are of its weight inside VASP's PAW spheres, and another division would give other shares.", "zero_of_the_shifts": "The blank only adds HfO₂ to HfO₂, which should shift nothing, yet its vacuum step lies 0.26 ± 0.05 V from that of the stack with no layer, for an unknown cause. So the zero of these shifts is unsure by about that much, and those from the blank were mostly more negative than the measured ones.", "threshold_shift_of_all_cells_V": {"mean": -0.456, "standard_error": 0.075, "cells": 126, "mean_from_the_stack_with_no_layer": -0.186}, "r2SCAN": {"vacuum_step_hafnia_less_silica_eV": -1.46, "slab_gap_eV": 4.089, "highest_filled_state_shares": {"Si": 0.03, "O": 0.97, "Hf": 0.0, "Gd": 0.0, "Mg": 0.0}, "lowest_empty_state_shares": {"Si": 0.0, "O": 0.16, "Hf": 0.83, "Gd": 0.02, "Mg": 0.0}, "threshold_shift_V": -0.472, "largest_force_left_eV_per_angstrom": 0.3, "dopants": {"Gd": {"effective_coordination_number": 5.35, "oxygen_bond_angstrom": 2.305, "share_of_its_oxygens_on_Si": 0.41, "share_of_its_oxygens_on_Hf": 0.69}, "Mg": {"effective_coordination_number": 4.78, "oxygen_bond_angstrom": 2.054, "share_of_its_oxygens_on_Si": 0.5, "share_of_its_oxygens_on_Hf": 0.9}}, "Si_O_Si_bridges": 38, "oxygens_on_one_Si": 19, "O_O_bonds": 0}, "structure_from_the_learned_potentials": {"cell_angstrom": [10.5, 10.5, 29.0], "elements": "Si O O O O Si Si O O O Si O Si O O Si Si O Si Si O O O O O O O Si O O Si O O O O O O O Si O Si Si O O Si O Si O O O O Si O O O O Si O O O Si O O Si O O Si O O Si Si Si O Hf Hf O O O O O O O O Hf O Hf O O O O O Hf O Hf O Hf O O O O O Hf Hf O O Hf Hf O O O O O Hf Hf O O O O Hf Hf O O O O Hf Hf O O O O Hf Hf O O Hf Hf O Hf Hf O O O Hf O Gd Gd O O Gd Gd O Gd O O O Mg O O Mg O O Gd O", "tags": "0000010110110111001010101011001011000011011001010110110111100001101001002212221211111122212121211221211122121112221111221221121112222221122122111111111111111111111", "positions_angstrom": [[2.89, 8.423, 5.774], [7.888, 6.806, 6.122], [8.286, 2.009, 7.1], [9.665, 8.575, 5.626], [4.387, 8.602, 5.198], [3.085, 2.318, 14.512], [6.776, 9.222, 8.655], [4.021, 3.122, 9.937], [9.492, 3.585, 9.773], [8.072, 8.752, 7.791], [0.885, 9.374, 13.607], [9.201, 5.214, 13.119], [1.938, 3.24, 6.841], [7.304, 0.172, 9.185], [1.18, 5.959, 13.592], [8.445, 4.811, 9.6], [1.843, 8.073, 8.315], [3.144, 2.26, 6.361], [5.425, 3.804, 13.903], [1.388, 6.0, 6.316], [6.402, 2.198, 10.47], [4.971, 0.527, 5.609], [6.989, 9.005, 15.754], [1.742, 9.541, 5.417], [7.59, 5.375, 10.711], [8.966, 5.626, 8.31], [1.754, 9.597, 12.249], [8.42, 3.882, 13.614], [0.643, 9.047, 7.774], [0.4, 2.81, 6.537], [10.14, 2.088, 9.995], [2.182, 4.626, 6.078], [4.13, 9.762, 10.99], [3.248, 3.302, 15.805], [7.006, 9.18, 5.364], [5.868, 2.868, 6.053], [1.496, 6.551, 7.847], [10.315, 5.756, 6.018], [6.982, 7.396, 16.059], [6.255, 8.556, 10.08], [8.16, 8.385, 6.197], [7.425, 0.941, 10.587], [7.888, 1.039, 15.274], [10.125, 0.452, 6.146], [8.85, 5.644, 6.687], [1.146, 2.357, 10.607], [0.329, 9.528, 6.236], [2.05, 8.451, 9.843], [4.987, 1.571, 8.112], [8.996, 1.281, 10.838], [3.272, 7.457, 11.896], [9.874, 1.693, 7.118], [0.458, 0.218, 14.399], [6.742, 0.044, 11.779], [2.157, 7.042, 5.338], [5.533, 8.819, 13.02], [5.636, 9.282, 11.472], [2.123, 4.663, 10.933], [7.679, 7.22, 17.541], [5.635, 9.435, 7.528], [4.702, 1.822, 6.52], [6.578, 3.609, 8.414], [3.113, 8.473, 7.391], [2.802, 8.809, 11.237], [10.056, 8.486, 13.349], [1.97, 3.516, 8.426], [2.39, 3.445, 9.978], [10.328, 1.296, 8.603], [8.047, 4.34, 6.223], [5.426, 2.646, 9.267], [7.188, 3.207, 6.945], [5.518, 9.542, 5.915], [3.552, 2.11, 21.974], [0.052, 0.64, 23.367], [1.375, 0.018, 16.322], [7.048, 2.109, 21.978], [5.297, 4.597, 23.744], [5.303, 7.038, 23.795], [8.414, 5.901, 19.78], [5.304, 9.846, 23.74], [10.461, 6.551, 16.147], [5.802, 5.847, 19.526], [3.049, 0.897, 15.361], [3.575, 8.984, 19.193], [10.192, 4.342, 17.982], [10.324, 5.212, 19.728], [0.049, 4.638, 21.787], [0.046, 7.361, 21.981], [0.057, 9.889, 21.783], [4.565, 0.472, 18.881], [1.804, 9.844, 23.738], [7.077, 7.497, 19.447], [3.549, 4.638, 21.788], [3.878, 1.934, 17.346], [0.05, 2.112, 21.981], [7.111, 4.246, 19.587], [1.867, 8.974, 20.166], [3.55, 7.359, 21.984], [8.798, 4.597, 23.742], [0.499, 6.967, 18.947], [7.054, 7.357, 21.975], [9.926, 6.738, 14.242], [1.52, 7.364, 17.2], [7.393, 4.25, 17.619], [1.804, 1.785, 23.79], [3.553, 0.639, 23.365], [4.359, 5.1, 16.267], [8.796, 7.042, 23.802], [0.101, 9.111, 17.37], [2.746, 6.196, 16.083], [8.932, 3.357, 20.156], [3.556, 9.884, 21.783], [7.05, 5.891, 23.371], [8.798, 3.227, 22.269], [7.384, 1.613, 18.244], [5.6, 2.972, 20.145], [5.299, 8.467, 20.137], [4.237, 3.888, 17.93], [7.049, 0.642, 23.369], [8.8, 8.477, 22.266], [2.05, 1.314, 17.841], [1.798, 4.594, 23.742], [8.804, 9.85, 23.734], [8.788, 8.388, 20.218], [7.16, 2.622, 16.447], [1.799, 8.475, 22.266], [5.866, 3.854, 15.484], [9.727, 0.368, 19.137], [2.666, 9.169, 17.36], [5.298, 1.79, 23.797], [5.299, 3.229, 22.269], [5.303, 8.475, 22.268], [1.794, 7.036, 23.796], [7.051, 9.887, 21.786], [0.045, 5.89, 23.372], [6.389, 0.639, 19.668], [1.595, 3.861, 19.959], [1.801, 3.227, 22.267], [3.547, 5.889, 23.374], [8.58, 3.686, 15.259], [8.798, 1.79, 23.796], [7.051, 4.635, 21.787], [10.467, 9.124, 19.535], [3.186, 7.025, 18.675], [3.656, 5.114, 19.651], [0.162, 2.3, 18.671], [5.493, 1.363, 16.288], [4.414, 5.069, 13.98], [3.11, 6.896, 13.862], [0.749, 4.115, 12.497], [1.77, 8.639, 14.82], [8.51, 10.242, 17.163], [5.498, 6.752, 16.108], [8.009, 6.571, 15.121], [1.818, 2.676, 13.657], [8.893, 5.371, 16.811], [6.846, 3.748, 13.14], [9.417, 2.737, 13.06], [9.731, 1.706, 14.702], [10.235, 1.295, 16.627], [4.561, 2.403, 13.681], [6.094, 10.479, 14.458], [7.073, 9.578, 18.717]]}, "structure_after_r2SCAN": {"cell_angstrom": [10.5, 10.5, 29.0], "elements": "Si O O O O Si Si O O O Si O Si O O Si Si O Si Si O O O O O O O Si O O Si O O O O O O O Si O Si Si O O Si O Si O O O O Si O O O O Si O O O Si O O Si O O Si O O Si Si Si O Hf Hf O O O O O O O O Hf O Hf O O O O O Hf O Hf O Hf O O O O O Hf Hf O O Hf Hf O O O O O Hf Hf O O O O Hf Hf O O O O Hf Hf O O O O Hf Hf O O Hf Hf O Hf Hf O O O Hf O Gd Gd O O Gd Gd O Gd O O O Mg O O Mg O O Gd O", "tags": "0000010110110111001010101011001011000011011001010110110111100001101001002212221211111122212121211221211122121112221111221221121112222221122122111111111111111111111", "positions_angstrom": [[2.89, 8.423, 5.774], [7.888, 6.806, 6.122], [8.286, 2.009, 7.1], [9.665, 8.575, 5.626], [4.387, 8.602, 5.198], [3.902, 1.882, 14.502], [6.776, 9.222, 8.655], [4.082, 3.093, 9.914], [9.614, 3.594, 9.743], [8.072, 8.752, 7.791], [1.455, 9.061, 13.729], [9.922, 4.855, 13.162], [1.938, 3.24, 6.841], [7.297, 0.171, 9.193], [1.917, 5.724, 13.653], [8.67, 4.897, 9.705], [1.843, 8.073, 8.315], [3.144, 2.26, 6.361], [6.19, 3.444, 13.876], [1.388, 6.0, 6.316], [6.415, 2.147, 10.498], [4.971, 0.527, 5.609], [7.645, 8.62, 15.68], [1.742, 9.541, 5.417], [7.836, 5.43, 10.85], [8.966, 5.626, 8.31], [2.113, 9.308, 12.287], [9.164, 3.508, 13.644], [0.643, 9.047, 7.774], [0.4, 2.81, 6.537], [10.216, 2.095, 10.008], [2.182, 4.626, 6.078], [4.338, 9.656, 10.992], [4.007, 2.899, 15.78], [7.006, 9.18, 5.364], [5.868, 2.868, 6.053], [1.496, 6.551, 7.847], [10.315, 5.756, 6.018], [7.702, 7.026, 16.048], [6.398, 8.464, 10.064], [8.16, 8.385, 6.197], [7.473, 0.916, 10.602], [8.571, 0.693, 15.301], [10.125, 0.452, 6.146], [8.85, 5.644, 6.687], [1.26, 2.308, 10.572], [0.329, 9.528, 6.236], [2.154, 8.413, 9.834], [4.987, 1.571, 8.112], [9.027, 1.331, 10.841], [3.628, 7.217, 11.664], [9.874, 1.693, 7.118], [1.157, -0.076, 14.53], [6.901, -0.068, 11.798], [2.157, 7.042, 5.338], [5.756, 8.576, 13.011], [5.822, 9.142, 11.485], [2.258, 4.639, 10.875], [8.413, 6.939, 17.535], [5.635, 9.435, 7.528], [4.702, 1.822, 6.52], [6.578, 3.609, 8.414], [3.113, 8.473, 7.391], [3.069, 8.612, 11.163], [10.581, 8.212, 13.618], [1.97, 3.516, 8.426], [2.47, 3.408, 9.926], [10.328, 1.296, 8.603], [8.047, 4.34, 6.223], [5.487, 2.626, 9.259], [7.188, 3.207, 6.945], [5.518, 9.542, 5.915], [4.381, 1.747, 21.942], [0.88, 0.277, 23.335], [2.156, -0.305, 16.365], [7.876, 1.747, 21.946], [6.126, 4.234, 23.712], [6.132, 6.676, 23.762], [9.245, 5.546, 19.727], [6.132, 9.484, 23.708], [11.206, 6.224, 16.19], [6.643, 5.507, 19.546], [3.874, 0.463, 15.343], [4.397, 8.657, 19.155], [10.974, 3.994, 17.98], [11.146, 4.868, 19.701], [0.878, 4.275, 21.755], [0.875, 6.998, 21.949], [0.886, 9.526, 21.75], [5.377, 0.146, 18.885], [2.633, 9.481, 23.706], [7.891, 7.161, 19.455], [4.378, 4.276, 21.756], [4.652, 1.626, 17.415], [0.879, 1.75, 21.948], [7.934, 3.917, 19.583], [2.7, 8.62, 20.133], [4.379, 6.996, 21.952], [9.627, 4.234, 23.71], [1.341, 6.604, 18.925], [7.883, 6.994, 21.943], [10.653, 6.382, 14.305], [2.339, 7.038, 17.144], [8.161, 3.915, 17.619], [2.633, 1.423, 23.758], [4.382, 0.277, 23.333], [5.053, 4.74, 16.169], [9.625, 6.679, 23.77], [0.935, 8.77, 17.372], [3.498, 5.896, 15.975], [9.733, 3.004, 20.151], [4.385, 9.521, 21.751], [7.879, 5.528, 23.339], [9.627, 2.864, 22.237], [8.186, 1.255, 18.241], [6.42, 2.619, 20.117], [6.087, 8.088, 20.121], [4.999, 3.592, 17.879], [7.878, 0.279, 23.337], [9.628, 8.114, 22.234], [2.838, 0.971, 17.842], [2.626, 4.231, 23.71], [9.633, 9.487, 23.702], [9.616, 8.013, 20.195], [7.906, 2.292, 16.475], [2.628, 8.112, 22.234], [6.628, 3.531, 15.454], [10.495, -0.044, 19.158], [3.484, 8.849, 17.332], [6.127, 1.428, 23.765], [6.128, 2.866, 22.237], [6.132, 8.112, 22.236], [2.623, 6.673, 23.764], [7.879, 9.524, 21.754], [0.874, 5.527, 23.34], [7.206, 0.32, 19.673], [2.409, 3.516, 19.951], [2.63, 2.865, 22.235], [4.376, 5.526, 23.342], [9.333, 3.311, 15.286], [9.627, 1.427, 23.764], [7.88, 4.272, 21.755], [11.296, 8.744, 19.527], [4.004, 6.722, 18.591], [4.484, 4.838, 19.628], [0.929, 1.925, 18.732], [6.232, 1.078, 16.358], [5.141, 4.688, 13.894], [3.939, 6.7, 13.695], [1.476, 3.791, 12.68], [2.475, 8.325, 14.829], [9.272, 9.832, 17.144], [6.232, 6.353, 16.091], [8.743, 6.166, 15.158], [2.709, 2.238, 13.552], [9.662, 5.034, 16.851], [7.614, 3.366, 13.119], [10.161, 2.351, 13.116], [10.403, 1.362, 14.8], [10.981, 0.955, 16.7], [5.401, 1.984, 13.718], [6.652, 10.198, 14.515], [7.849, 9.238, 18.76]]}, "run_times": ["melt and quench of 2 cells with the learned potential PET-MAD, 64 runs (163 atoms): 2,871 to 4,697 s each on 4 vCPUs (AMD EPYC).", "r²SCAN relaxation in VASP, 126 runs (163 atoms): 988 to 4,144 s each on 16 vCPUs (AMD EPYC, Intel Xeon).", "HSE06 single point in VASP, 4 runs (163 atoms): 1,244 to 1,640 s each on 16 vCPUs (AMD EPYC, Intel Xeon)."]}